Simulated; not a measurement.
{"formula": "AuSbSe", "space_group": "Pmn2_1", "property": "optical response and colour of a metal", "method": {"name": "r²SCAN+rVV10", "program": "dft", "known_error": "In our tests on 21 metals, its reflectance near 633 nm missed the measured one by 4 percentage points in the median, but by 19 to 28 in copper, TiN and AuAl₂, and in an earlier test by 38 in VN."}, "notes": ["The spectrum is that of independent particles, without local fields or spin–orbit coupling. The free electrons' damping isn't calculated, but taken as 0.1 eV. The transitions between bands are smeared by 0.1 eV, and their lifetimes, which would smooth peaks and dips, are left out.", "A reflectance is a flat surface's at normal incidence, and the colour is that of its mirror reflection in daylight. They and ε are means over polarisations. The film is free-standing and has that mean ε, and the sunlight is AM1.5G. The sphere is far smaller than the wavelength, and a value for a range is a mean over photon energy.", "r²SCAN+rVV10 puts the filled d bands of Au too high, so any transitions from them begin too low, in a true metal by some tenths of an eV.", "The lowest plasmon is taken as the first energy at which ε₁ rises through zero with an ε₂ under 2, or under 5 if that zero is sharp. The strongest peak of energy loss can lie far higher. Over 8 eV ε₁ often grazes zero, so the plasmon can be many eV wide, and another zero could have counted. Its energy hasn't been tested against measurement."], "caution": "The crystal's structure or ground state is in some doubt; see the notes after the results.", "values": {"unscreened_plasma_energy_of_free_electrons_eV": 2.82, "least_unscreened_plasma_energy_over_polarisations_eV": 2.34, "polarisation_of_plasmon_and_onset": "along a", "lowest_plasmon_eV": 16.42, "interband_onset_eV": null, "reflectance_percent": {"450 nm": 47, "550 nm": 48, "633 nm": 52, "650 nm": 52}, "permittivity_at_633_nm": {"ε1": 3.7, "ε2": 18}, "interband_ε2": {"0.5 eV": 5.3, "0.75 eV": 8.2, "1 eV": 14, "1.25 eV": 21, "1.5 eV": 30, "2 eV": 18, "3 eV": 12, "5 eV": 7.6}, "colour_CIELAB": {"L*": 76, "a*": 1, "b*": 3, "C*": 3}, "sunlight_absorbed_by_an_opaque_piece_percent": 51, "daylight_through_a_10_nm_film_percent": 27, "width_of_hyperbolic_range_eV": 0.0, "absorption_of_a_small_sphere_in_water_um2_per_um3": {"400 to 700 nm": 15, "700 to 1350 nm": 3.6}, "mean_interband_ε2_from_800_to_2500_nm": 16}, "structure": {"cell": {"a": 3.953, "b": 5.018, "c": 7.748}, "sites": [["Au", "2a", 0, 0.2385, 0], ["Sb", "2a", 0, 0.0562, 0.3669], ["Se", "2a", 0, 0.4461, 0.5883]], "relaxed_in": "r²SCAN+rVV10", "starting_structure": "a calculated one from the Alexandria database"}, "ground_state": {"method": "r²SCAN+rVV10", "program": "dft", "energy_above_hull_meV_per_atom": 57, "magnetic_order": "none"}, "notes_on_the_results": {"notes": ["The free electrons' plasma energy is 2.82 eV (3.1 along a, 2.3 along b and 2.9 along c). The plasmon is given for light polarised along a, where the crystal conducts best. That polarisation's ε₁ first rises through zero at 0.56 eV, but with an ε₂ of 10 that is too damped to count as a plasmon. The lowest zero that is sharp, or has little loss, is the plasmon at 16.42 eV.", "Up to 8 eV, the mean ε₂ of the transitions between bands has a local peak of 30 at 1.5 eV. For light polarised along a, the ε₂ of the transitions between bands is already over 1 at 0.3 eV, the lowest energy that is looked at, so no onset is given. A clear window, in which it stays under 1 just above the plasmon, is looked for only where the plasmon lies under 5 eV.", "At 633 nm, by axis, ε is −8.0 + 17i along a, 8.1 + 23i along b and 11 + 14i along c. Depending on the polarisation, it reflects 62% along a, 52% along b and 42% along c, a contrast of 20 points.", "The absorption of a small sphere of it in water has no strong, clear peak between 0.5 and 5 eV, but rises to 54 μm² per μm³ by 5 eV. The sphere's plasmon needs ε₁ near −3.5 and a small ε₂.", "From 1.55 eV to 3.76 eV, ε₁ is negative for one polarisation and positive for another, and that is the widest of several such stretches. But to count as hyperbolic it has to be larger in size than ε₂ in both, and no such range is 0.05 eV wide. Within that stretch it comes nearest at 1.96 eV, where ε is −8.0 + 17i along a, 8.1 + 23i along b and 11 + 14i along c.", "The remaining notes are on the crystal's structure and ground state.", "Another structure of this formula, one built by analogy with a form of AuSbTe, in space group C2/c, lies 56 meV per atom below the crystal."]}, "run_times": {"this_property": ["r²SCAN+rVV10 single point with independent-particle optics (6 atoms, 378 k-points, 189-point k-mesh for the optics, 94 bands, k·p interpolation between the k-points): 2.0 min on 4 vCPUs (Intel Xeon)."]}}